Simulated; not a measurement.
{"formula": "CrSnIrO6", "space_group": "P4_2nm", "property": "band gap", "method": {"name": "HSE06, without phonons or spin–orbit coupling", "program": "dft", "known_error": "In our tests on 44 magnetic insulators of 3d metals, HSE06 missed the measured gap, mostly an edge of absorption, by 0.7 eV on average, and was usually too wide."}, "notes": ["Spin–orbit coupling, which is left out, may change this gap.", "An atomic sphere holds only a third to three quarters of a 4d or 5d ion's spin.", "The remaining notes are on the crystal's structure and ground state.", "The magnetic orders were compared without spin–orbit coupling, which is strong on Ir, and can change which is lowest.", "r²SCAN+U can choose the wrong magnetic order, or give one to a crystal that really has none."], "caution": "Some of these results are doubtful; see the notes after them.", "structure": {"cell": {"a": 4.579, "c": 9.359}, "sites": [["Cr", "2a", 0, 0, 0], ["Sn", "2a", 0, 0, 0.3311], ["Ir", "2a", 0, 0, 0.6648], ["O", "4c", 0.1847, 0.1847, 0.8332], ["O", "4c", 0.1966, 0.1966, 0.5036], ["O", "4c", 0.1998, 0.1998, 0.1601]], "relaxed_in": "r²SCAN+U (U = 1 eV on Cr)", "starting_structure": "a calculated one from the Alexandria database"}, "values": {"band_gap_eV": 1.17, "gap_type": "direct", "valence_top_at": "M", "conduction_bottom_at": "M", "least_direct_gap_eV": 1.17, "band_gap_with_spin_orbit_eV": null, "sizes_of_the_largest_moments_within_atomic_spheres_μB": {"Cr": 2.39, "Ir": 0.84, "O": 0.12}}, "ground_state": {"method": "r²SCAN+U", "program": "dft", "energy_above_hull_meV_per_atom": 43, "band_gap_eV": 0.25, "band_gap_with_spin_orbit_eV": 0.32, "magnetic_order": "ferrimagnetic"}, "notes_on_the_results": {"notes": ["Both edges belong to the majority spin.", "The valence bands are as high at A, to within 0.01 eV.", "HSE06 can hold up moments and open a false gap in a compound of a 4d or 5d metal that is really a metal, as many ruthenates and molybdates are.", "HSE06 with spin–orbit coupling isn't set up here for magnets. The change that the coupling makes in r²SCAN+U would leave a gap of 1.24 eV, but what it does to this partly filled shell there needn't hold in HSE06."]}, "run_times": {"this_property": ["HSE06 single point with band energies, 2 runs (18 atoms, 75 k-points, spin-polarised): 97 s (bands at 6 k-points) and 99 s (bands at 5 k-points) on 16 vCPUs (AMD EPYC)."]}}